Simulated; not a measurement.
{"material": "amorphous La₆₂Al₃₈ oxynitride with 14% N", "family": "amorphous high-κ oxides", "design": {"base": "La", "second": "Al", "second_percent": 38, "third": null, "third_percent": 0, "fourth": null, "fourth_percent": 0, "nitrogen": 14}, "nominal_atomic_percent": {"Al": 15.82, "La": 25.81, "N": 8.17, "O": 50.19}, "method": "One cell of this glass, which learned potentials quenched from the melt and DFT then relaxed. One cell's values scatter about the glass's. Springs kept the hot anions from pairing. So fast a quench leaves more disorder than a real glass has, and the composition may really crystallise or unmix. VASP then calculated the cells in r²SCAN+rVV10 at one k-point, without spin. A cell counts as relaxed if no force is over 0.15 eV/Å. A learned potential proposes how the ions follow a strain or a field, and directions in which it slides are pinned. That can leave one cell's modulus a fifth too high. The moduli are Voigt's averages, an upper bound. Neighbours are counted within 1.32 times the cation's usual distance to its three nearest anions, and their means are over the cations. The mean bond length averages each kind of bond's median. The formation energy is from the elements' crystals and molecules, whose runs had their own cutoff and k-meshes, with no correction. The electrons' responses are plain r²SCAN's. The spectrum is of independent electrons on a finer mesh, with the empty bands raised by HSE06's shift. Tauc's line is fitted where α is 30,000 to 200,000 per cm, and no gap is given where it ends well below the cells' lowest transitions. The index is at 633 nm, from ε∞ in a finite field, with that spectrum's dispersion.", "check_against_measurements": {"summary": "Against measurements on dense films and bulk glasses of oxides and oxynitrides, this method's mean error, and its root-mean-square error in a change, were: density 1% low and 5% (45 cases); Young's modulus 18% low and 21% (29 cases); index 1% high and 3% (34 cases); dielectric constant κ 3% low and 37% (76 cases); Tauc gap 13% low and 23% (31 cases, and 1 with no value). Over amorphous materials of all sorts, they were 1% high and 2% for 50 bond lengths, and 1% high and 13% for 53 coordination numbers. No formation energy or thermal conductivity was compared.", "properties": {"density": {"bar": "met", "least_change_taken_as_resolved": "12%"}, "Young's modulus": {"bar": "missed, with an error in a change of 21% (23% among films), against a bar of 11% and 64% for predicting no change", "least_change_taken_as_resolved": "26%"}, "refractive index": {"bar": "missed, with an error in a change of 4.1% among films, against a bar of 3.5% and 19% for predicting no change", "least_change_taken_as_resolved": "7%"}, "dielectric constant κ": {"bar": "missed, with an error in a change of 37% (45% among films), against a bar of 15% and 90% for predicting no change", "least_change_taken_as_resolved": "57%"}, "Tauc gap": {"bar": "missed, with an error in a change of 23%, against a bar of 9% and 39% for predicting no change", "least_change_taken_as_resolved": "26%"}, "mean bond length": {"bar": "missed, with an error in a change of 2.7% among films, against a bar of 2% and 22% for predicting no change", "least_change_taken_as_resolved": "4%"}, "mean coordination number": {"bar": "missed, with an error in a change of 13% (15% among films), against a bar of 10% and 69% for predicting no change", "least_change_taken_as_resolved": "17%"}}}, "known_limit": "In the comparison with measurements, five of nine films with much La or Zr had a calculated κ of 1.6 to 1.8 times the measured one, though two of LaLuO₃ had a third too little. So a rise in κ that comes from adding either may not be real.", "atoms_in_the_cell": {"Al": 16, "La": 26, "N": 8, "O": 51}, "density_g_per_cm3": 5.4, "youngs_modulus_gpa": 83.923, "mean_coordination": 5.643, "mean_bond_length_angstrom": 2.305, "formation_energy_ev_per_atom": -3.217, "static_dielectric_constant": 21.615, "refractive_index": 2.053, "tauc_gap_ev": 3.571, "bulk_modulus_gpa": 74.138, "shear_modulus_gpa": 31.999, "electronic_dielectric_constant": 4.057, "hse06_gap_between_levels_at_gamma_ev": 3.667, "failures": [], "structure_from_the_learned_potential": {"cubic_cell_side_angstrom": 11.514, "positions_angstrom": {"Al": [[6.024, 0.528, 3.924], [3.752, 4.214, 5.031], [6.464, 9.474, 10.542], [7.926, 6.846, 11.232], [1.037, 2.968, 0.762], [9.736, 2.584, 11.193], [5.999, 6.12, 1.716], [9.603, 7.703, 5.31], [0.932, 3.054, 4.021], [8.698, 10.982, 5.074], [1.919, 6.901, 8.7], [10.639, 1.344, 5.991], [1.672, 7.674, 11.106], [6.556, 3.677, 3.559], [3.387, 3.849, 8.003], [9.405, 3.503, 5.276]], "La": [[2.339, 5.979, 2.791], [7.492, 9.159, 7.457], [3.44, 8.251, 5.546], [3.554, 9.587, 9.341], [5.152, 6.35, 8.375], [6.502, 0.61, 0.942], [0.351, 2.657, 8.684], [3.263, 1.668, 2.289], [0.863, 11.228, 0.004], [0.466, 9.747, 7.481], [8.937, 5.314, 7.883], [9.848, 8.955, 10.415], [0.564, 5.421, 6.027], [10.989, 5.535, 10.638], [9.856, 1.239, 2.507], [0.688, 9.964, 3.683], [3.319, 4.803, 11.268], [6.876, 6.351, 4.798], [9.819, 5.139, 2.602], [8.91, 0.598, 8.724], [8.377, 8.905, 2.444], [3.097, 0.847, 6.197], [6.535, 2.375, 6.826], [3.912, 1.331, 9.954], [3.915, 9.419, 1.732], [6.846, 3.511, 10.514]], "N": [[10.356, 0.098, 4.677], [8.295, 1.903, 0.471], [2.511, 8.167, 7.568], [5.105, 10.431, 11.256], [0.447, 7.6, 9.703], [2.127, 1.565, 0.057], [2.727, 2.807, 4.457], [11.387, 2.937, 5.542]], "O": [[1.535, 10.783, 9.337], [5.597, 7.517, 6.387], [7.409, 3.904, 5.148], [9.28, 3.763, 9.939], [7.16, 4.952, 2.48], [2.119, 10.99, 2.244], [7.65, 11.336, 3.629], [5.893, 8.415, 9.204], [10.243, 10.13, 1.488], [4.971, 11.209, 2.791], [9.091, 7.098, 3.704], [0.641, 2.053, 2.529], [1.986, 10.366, 5.563], [10.774, 3.484, 0.825], [6.141, 2.076, 3.068], [4.419, 3.83, 9.428], [1.202, 6.456, 0.735], [2.368, 3.866, 1.593], [6.773, 4.782, 8.298], [2.452, 8.321, 3.385], [7.897, 11.331, 6.623], [9.792, 9.67, 8.303], [11.2, 4.91, 8.193], [5.316, 0.835, 5.465], [5.123, 2.295, 0.248], [7.529, 8.535, 0.142], [6.339, 7.561, 2.743], [3.088, 6.98, 10.125], [8.444, 7.228, 6.586], [4.166, 11.416, 8.06], [8.737, 6.962, 9.673], [10.685, 1.326, 10.369], [8.675, 9.228, 5.002], [11.142, 0.658, 7.524], [9.064, 2.348, 6.645], [5.115, 4.657, 4.012], [9.339, 6.64, 0.753], [1.167, 3.946, 10.629], [6.832, 1.77, 8.991], [0.464, 4.802, 3.612], [2.268, 9.21, 0.083], [2.555, 2.327, 8.067], [9.737, 5.229, 5.529], [2.436, 5.304, 8.071], [2.885, 5.821, 5.154], [4.274, 6.177, 1.461], [4.458, 3.858, 6.631], [9.24, 3.112, 3.549], [7.804, 10.35, 9.795], [6.522, 5.863, 11.486], [11.309, 7.899, 5.581]]}}, "structure_relaxed_by_dft": {"cubic_cell_side_angstrom": 11.52, "positions_angstrom": {"Al": [[6.035, 0.521, 3.91], [3.759, 4.201, 5.029], [6.479, 9.47, 10.547], [7.953, 6.863, 11.241], [1.043, 2.968, 0.768], [9.741, 2.578, 11.208], [6.009, 6.144, 1.718], [9.614, 7.699, 5.322], [0.918, 3.056, 4.005], [8.708, 10.991, 5.079], [1.897, 6.907, 8.697], [10.64, 1.371, 6.004], [1.679, 7.666, 11.12], [6.581, 3.67, 3.554], [3.387, 3.855, 8.007], [9.396, 3.505, 5.264]], "La": [[2.345, 5.974, 2.797], [7.482, 9.166, 7.443], [3.4, 8.27, 5.552], [3.549, 9.588, 9.38], [5.132, 6.362, 8.378], [6.497, 0.614, 0.921], [0.335, 2.66, 8.713], [3.279, 1.657, 2.299], [0.882, 11.229, 0.044], [0.477, 9.784, 7.45], [8.947, 5.283, 7.864], [9.887, 8.936, 10.339], [0.562, 5.438, 6.011], [11.001, 5.533, 10.662], [9.866, 1.199, 2.511], [0.652, 9.973, 3.645], [3.333, 4.815, 11.283], [6.873, 6.342, 4.811], [9.805, 5.126, 2.599], [8.904, 0.609, 8.74], [8.385, 8.926, 2.479], [3.089, 0.87, 6.202], [6.525, 2.361, 6.817], [3.888, 1.338, 9.95], [3.931, 9.392, 1.755], [6.845, 3.527, 10.505]], "N": [[10.358, 0.125, 4.699], [8.292, 1.903, 0.475], [2.507, 8.19, 7.582], [5.102, 10.413, 11.273], [0.444, 7.618, 9.725], [2.132, 1.551, 0.067], [2.708, 2.81, 4.445], [11.37, 2.956, 5.519]], "O": [[1.529, 10.783, 9.363], [5.58, 7.537, 6.373], [7.413, 3.899, 5.159], [9.315, 3.73, 9.923], [7.162, 4.971, 2.49], [2.131, 10.997, 2.262], [7.66, 11.32, 3.621], [5.899, 8.405, 9.22], [10.324, 10.199, 1.691], [4.993, 11.194, 2.784], [9.125, 7.124, 3.7], [0.635, 2.054, 2.506], [1.973, 10.406, 5.56], [10.786, 3.49, 0.816], [6.141, 2.071, 3.061], [4.419, 3.832, 9.432], [1.22, 6.427, 0.722], [2.38, 3.867, 1.589], [6.767, 4.806, 8.301], [2.411, 8.305, 3.383], [7.881, 11.356, 6.612], [9.797, 9.674, 8.261], [11.226, 4.937, 8.199], [5.308, 0.836, 5.441], [5.123, 2.308, 0.237], [7.579, 8.557, 0.139], [6.347, 7.582, 2.748], [3.076, 6.986, 10.118], [8.432, 7.23, 6.582], [4.154, 11.438, 8.066], [8.772, 6.942, 9.678], [10.692, 1.301, 10.417], [8.712, 9.239, 5.02], [11.154, 0.683, 7.533], [9.073, 2.389, 6.681], [5.127, 4.635, 4.014], [9.364, 6.604, 0.749], [1.188, 3.932, 10.636], [6.837, 1.793, 8.991], [0.457, 4.8, 3.585], [2.277, 9.195, 0.11], [2.527, 2.344, 8.065], [9.721, 5.237, 5.507], [2.461, 5.327, 8.064], [2.891, 5.806, 5.156], [4.282, 6.214, 1.456], [4.448, 3.808, 6.627], [9.201, 3.095, 3.541], [7.795, 10.348, 9.762], [6.542, 5.885, 11.503], [11.321, 7.866, 5.632]]}}, "run_times": ["melt and quench on the learned potential PET-MAD-S 1.6 (with VASP's single points, to correct its pressure), 6 runs (96 to 103 atoms): 6,187 to 7,664 s each on 4 vCPUs (AMD EPYC).", "r²SCAN+rVV10 relaxation in VASP, 6 runs (96 to 103 atoms): 611 to 2,193 s each on 16 vCPUs (AMD EPYC, Intel Xeon).", "r²SCAN response to a field in VASP, 4 runs (101 to 103 atoms): 2,767 to 4,027 s each on 16 vCPUs (AMD EPYC).", "r²SCAN+rVV10 force constants in VASP, 4 runs (101 to 103 atoms): 968 to 1,202 s each on 16 vCPUs (AMD EPYC).", "r²SCAN+rVV10 elastic constants in VASP, with no result: 1,428 s on 16 vCPUs (AMD EPYC).", "HSE06 levels in VASP, 4 runs (101 to 103 atoms): 322 to 418 s each on 16 vCPUs (AMD EPYC, Intel Xeon).", "r²SCAN optical spectrum in VASP, 4 runs (101 to 103 atoms): 1,152 to 1,292 s each on 16 vCPUs (AMD EPYC).", "r²SCAN+rVV10 elastic constants in VASP, 5 runs (96 to 103 atoms): 1,588 to 3,467 s each on 16 vCPUs (AMD EPYC)."]}